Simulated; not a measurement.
{"material": "amorphous Al₅₂Si₃₁B₁₇ oxide", "family": "silicate glasses and oxynitrides", "design": {"base": "Al", "second": "Si", "second_percent": 31, "third": "B", "third_percent": 17, "fourth": null, "fourth_percent": 0, "nitrogen": 0}, "nominal_atomic_percent": {"Al": 19.59, "B": 6.4, "O": 62.34, "Si": 11.68}, "method": "One cell of this glass, which learned potentials quenched from the melt and DFT then relaxed. One cell's values scatter about the glass's. Springs kept the hot anions from pairing. So fast a quench leaves more disorder than a real glass has, and the composition may really crystallise or unmix. VASP then calculated the cells in r²SCAN+rVV10 at one k-point, without spin. A cell counts as relaxed if no force is over 0.15 eV/Å. A learned potential proposes how the ions follow a strain or a field, and directions in which it slides are pinned. That can leave one cell's modulus a fifth too high. The moduli are Voigt's averages, an upper bound. Neighbours are counted within 1.32 times the cation's usual distance to its three nearest anions, and their means are over the cations. The mean bond length averages each kind of bond's median. The formation energy is from the elements' crystals and molecules, whose runs had their own cutoff and k-meshes, with no correction. The electrons' responses are plain r²SCAN's. The spectrum is of independent electrons on a finer mesh, with the empty bands raised by HSE06's shift. Tauc's line is fitted where α is 30,000 to 200,000 per cm, and no gap is given where it ends well below the cells' lowest transitions. The index is at 633 nm, from ε∞ in a finite field, with that spectrum's dispersion.", "check_against_measurements": {"summary": "Against measurements on dense films and bulk glasses of oxides and oxynitrides, this method's mean error, and its root-mean-square error in a change, were: density 1% low and 5% (45 cases); Young's modulus 18% low and 21% (29 cases); index 1% high and 3% (34 cases); dielectric constant κ 3% low and 37% (76 cases); Tauc gap 13% low and 23% (31 cases, and 1 with no value). Over amorphous materials of all sorts, they were 1% high and 2% for 50 bond lengths, and 1% high and 13% for 53 coordination numbers. No formation energy or thermal conductivity was compared.", "properties": {"density": {"bar": "met", "least_change_taken_as_resolved": "12%"}, "Young's modulus": {"bar": "missed, with an error in a change of 21% (23% among films), against a bar of 11% and 64% for predicting no change", "least_change_taken_as_resolved": "26%"}, "refractive index": {"bar": "missed, with an error in a change of 4.1% among films, against a bar of 3.5% and 19% for predicting no change", "least_change_taken_as_resolved": "7%"}, "dielectric constant κ": {"bar": "missed, with an error in a change of 37% (45% among films), against a bar of 15% and 90% for predicting no change", "least_change_taken_as_resolved": "45%"}, "Tauc gap": {"bar": "missed, with an error in a change of 23%, against a bar of 9% and 39% for predicting no change", "least_change_taken_as_resolved": "26%"}, "mean bond length": {"bar": "missed, with an error in a change of 2.7% among films, against a bar of 2% and 22% for predicting no change", "least_change_taken_as_resolved": "4%"}, "mean coordination number": {"bar": "missed, with an error in a change of 13% (15% among films), against a bar of 10% and 69% for predicting no change", "least_change_taken_as_resolved": "17%"}}}, "atoms_in_the_cell": {"Al": 20, "B": 6, "O": 63, "Si": 12}, "density_g_per_cm3": 2.705, "youngs_modulus_gpa": 104.948, "mean_coordination": 4.053, "mean_bond_length_angstrom": 1.7, "formation_energy_ev_per_atom": -2.997, "static_dielectric_constant": 6.361, "refractive_index": 1.588, "tauc_gap_ev": 6.078, "bulk_modulus_gpa": 71.925, "shear_modulus_gpa": 41.752, "electronic_dielectric_constant": 2.488, "hse06_gap_between_levels_at_gamma_ev": 5.531, "failures": [], "structure_from_the_learned_potential": {"cubic_cell_side_angstrom": 10.615, "positions_angstrom": {"Al": [[8.284, 6.83, 4.416], [10.161, 9.605, 9.006], [5.196, 1.749, 8.104], [4.43, 3.509, 2.985], [6.408, 10.281, 6.587], [9.019, 4.999, 6.503], [8.662, 0.039, 0.701], [6.566, 4.68, 4.818], [1.283, 8.644, 2.42], [2.335, 7.482, 5.07], [3.837, 9.35, 1.429], [2.174, 1.5, 8.12], [3.361, 3.413, 5.925], [5.537, 4.762, 9.598], [1.234, 0.648, 0.617], [7.719, 7.361, 9.373], [4.471, 7.61, 9.641], [8.664, 3.451, 3.565], [0.262, 4.103, 9.182], [6.947, 5.373, 1.896]], "B": [[8.137, 4.72, 9.1], [6.113, 4.001, 6.969], [9.327, 7.802, 7.065], [3.342, 6.917, 1.787], [5.585, 9.882, 3.464], [0.558, 2.722, 2.671]], "O": [[8.917, 8.19, 8.333], [4.574, 10.278, 2.711], [5.932, 5.351, 0.537], [10.08, 0.342, 7.95], [8.393, 1.698, 1.062], [7.225, 2.763, 4.369], [10.313, 10.531, 10.592], [0.935, 8.624, 8.99], [5.028, 1.793, 9.878], [8.075, 10.51, 6.453], [1.032, 1.722, 1.918], [5.819, 3.55, 8.211], [8.496, 4.982, 4.513], [2.903, 7.944, 2.585], [7.202, 5.706, 8.887], [7.647, 10.185, 9.971], [5.893, 8.548, 3.61], [1.478, 6.192, 4.234], [6.575, 6.516, 4.968], [3.504, 8.683, 8.826], [8.281, 4.098, 1.889], [0.032, 4.558, 6.211], [6.343, 0.151, 4.258], [2.138, 10.507, 7.608], [1.771, 2.561, 5.671], [7.797, 3.726, 9.967], [0.867, 2.804, 8.064], [3.914, 2.797, 1.491], [10.275, 0.05, 5.167], [10.306, 8.519, 6.506], [1.181, 8.809, 4.219], [9.33, 4.771, 8.42], [4.33, 6.007, 8.914], [5.872, 4.637, 3.144], [5.768, 10.608, 8.257], [9.186, 8.289, 4.229], [7.358, 4.354, 6.575], [4.027, 7.152, 4.888], [3.641, 2.166, 7.399], [3.249, 4.215, 4.151], [1.106, 4.002, 2.653], [4.967, 9.853, 0.169], [2.076, 9.853, 1.3], [7.966, 6.746, 2.584], [9.64, 2.237, 6.268], [10.231, 3.447, 0.038], [1.545, 5.262, 9.286], [5.773, 8.734, 6.218], [8.764, 6.747, 6.387], [2.934, 4.678, 7.109], [4.046, 7.494, 0.748], [10.521, 7.797, 1.861], [4.672, 2.234, 4.176], [6.162, 8.179, 9.343], [3.726, 3.921, 9.742], [3.04, 5.631, 2.049], [8.411, 9.368, 1.818], [8.569, 7.208, 0.216], [2.182, 7.981, 6.688], [5.94, 1.439, 6.352], [2.373, 1.583, 10.062], [10.062, 2.544, 3.431], [5.217, 4.096, 5.94]], "Si": [[0.457, 3.038, 6.411], [2.099, 5.051, 3.335], [5.476, 7.757, 4.983], [8.915, 7.848, 1.67], [2.989, 5.006, 8.646], [9.487, 0.615, 6.492], [2.169, 8.928, 7.982], [10.359, 9.081, 4.97], [3.755, 2.46, 10.563], [8.753, 3.158, 0.582], [6.05, 1.679, 4.729], [6.104, 9.861, 9.684]]}}, "structure_relaxed_by_dft": {"cubic_cell_side_angstrom": 10.617, "positions_angstrom": {"Al": [[8.288, 6.827, 4.426], [10.167, 9.6, 9.007], [5.207, 1.755, 8.1], [4.444, 3.503, 2.991], [6.404, 10.285, 6.577], [9.023, 4.995, 6.513], [8.664, 0.04, 0.699], [6.57, 4.682, 4.823], [1.283, 8.648, 2.41], [2.331, 7.491, 5.054], [3.831, 9.358, 1.423], [2.182, 1.512, 8.14], [3.366, 3.418, 5.924], [5.553, 4.775, 9.602], [1.231, 0.649, 0.613], [7.713, 7.367, 9.376], [4.474, 7.609, 9.637], [8.669, 3.458, 3.568], [0.267, 4.108, 9.188], [6.95, 5.378, 1.898]], "B": [[8.139, 4.716, 9.108], [6.117, 4.003, 6.974], [9.329, 7.802, 7.071], [3.348, 6.919, 1.78], [5.581, 9.882, 3.469], [0.569, 2.718, 2.677]], "O": [[8.915, 8.194, 8.342], [4.579, 10.282, 2.703], [5.935, 5.368, 0.541], [10.062, 0.339, 7.962], [8.4, 1.698, 1.069], [7.239, 2.759, 4.367], [10.316, 10.528, 10.591], [0.925, 8.598, 8.979], [5.031, 1.789, 9.875], [8.073, 10.508, 6.45], [1.024, 1.706, 1.923], [5.825, 3.556, 8.221], [8.499, 4.984, 4.515], [2.904, 7.953, 2.578], [7.2, 5.708, 8.891], [7.632, 10.203, 9.982], [5.888, 8.543, 3.612], [1.479, 6.193, 4.228], [6.575, 6.513, 4.972], [3.505, 8.678, 8.814], [8.277, 4.101, 1.893], [0.035, 4.564, 6.216], [6.332, 0.141, 4.284], [2.1, 10.519, 7.645], [1.777, 2.57, 5.656], [7.792, 3.721, 9.975], [0.876, 2.808, 8.067], [3.929, 2.801, 1.496], [10.276, 0.054, 5.172], [10.306, 8.524, 6.508], [1.176, 8.81, 4.21], [9.333, 4.765, 8.423], [4.34, 6.006, 8.913], [5.881, 4.631, 3.148], [5.763, 10.613, 8.248], [9.178, 8.294, 4.239], [7.361, 4.36, 6.57], [4.021, 7.146, 4.888], [3.645, 2.164, 7.397], [3.264, 4.219, 4.154], [1.135, 3.993, 2.639], [4.949, 9.863, 0.16], [2.072, 9.858, 1.292], [7.974, 6.743, 2.593], [9.645, 2.241, 6.276], [10.235, 3.454, 0.043], [1.551, 5.265, 9.29], [5.77, 8.731, 6.223], [8.766, 6.745, 6.392], [2.945, 4.682, 7.107], [4.045, 7.501, 0.736], [10.526, 7.785, 1.862], [4.679, 2.228, 4.179], [6.159, 8.189, 9.347], [3.735, 3.92, 9.744], [3.049, 5.633, 2.046], [8.419, 9.368, 1.817], [8.551, 7.202, 0.222], [2.18, 8.008, 6.666], [5.968, 1.457, 6.364], [2.374, 1.592, 10.071], [10.077, 2.565, 3.451], [5.22, 4.083, 5.938]], "Si": [[0.463, 3.042, 6.407], [2.112, 5.049, 3.332], [5.473, 7.75, 4.988], [8.916, 7.841, 1.673], [2.997, 5.007, 8.648], [9.482, 0.618, 6.497], [2.163, 8.929, 7.98], [10.361, 9.086, 4.972], [3.763, 2.464, 10.571], [8.754, 3.161, 0.586], [6.061, 1.683, 4.737], [6.092, 9.873, 9.682]]}}, "run_times": ["melt and quench on the learned potential PET-MAD-S 1.6 (with VASP's single points, to correct its pressure), 6 runs (98 to 101 atoms): 6,701 to 7,264 s each on 4 vCPUs (AMD EPYC).", "r²SCAN+rVV10 relaxation in VASP, 6 runs (98 to 101 atoms): 234 to 454 s each on 16 vCPUs (AMD EPYC, Intel Xeon).", "r²SCAN response to a field in VASP, 4 runs (98 to 101 atoms): 705 to 1,541 s each on 16 vCPUs (AMD EPYC).", "r²SCAN+rVV10 force constants in VASP, 4 runs (98 to 101 atoms): 393 to 1,102 s each on 16 vCPUs (AMD EPYC).", "r²SCAN+rVV10 elastic constants in VASP, 6 runs (98 to 101 atoms): 515 to 1,179 s each on 16 vCPUs (AMD EPYC, Intel Xeon).", "HSE06 levels in VASP, 4 runs (98 to 101 atoms): 88 to 120 s each on 16 vCPUs (AMD EPYC, Intel Xeon).", "r²SCAN optical spectrum in VASP, 4 runs (98 to 101 atoms): 367 to 495 s each on 16 vCPUs (AMD EPYC, Intel Xeon)."]}